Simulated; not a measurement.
{"film": "amorphous InGaZnO₄ of low density (5.53 g/cm³)", "defect": "one H in an oxygen vacancy", "method": "Plane-wave PAW DFT in VASP 6.6.1, with the potentials In_d, Ga_d_GW, Zn, O and H, at 450 eV, in a periodic amorphous cell of about 72 metal atoms, made self-consistent at the one k-point (¼, ¼, ¼). Each run begins with a rough one in PBEsol, which in a charged cell gives a BRMIX warning, as it starts from neutral atoms. Every run is a single point at a structure that r²SCAN relaxed in our DFT code, in a cell that a learned potential had quenched. A defect's structure is a minimum from a search about one site. It needn't be the lowest there, nor its charge the stable one. The cell has one defect for about 100 O, and a uniform background cancels any charge. Its O are matched to the perfect film's by the least movement, which also names any vacant site, and a distance from the defect is from the nearest of that site and its H. r²SCAN and LAK are meta-GGAs, and HSE06 is a screened hybrid. A quadrupole coupling, as NMR sees it, is C_Q = eQV_zz/h, where V_zz is the largest principal value in size of the electric field gradient at the nucleus, with the atoms at rest and no spin. η is that tensor's asymmetry, from 0 to 1, and near 1 the sign of C_Q means little. Q is 2.85783 for ²H, −25.58 for ¹⁷O, 772 for ¹¹⁵In, 107 for ⁷¹Ga and 122 for ⁶⁷Zn, in mb (Pyykkö, Mol. Phys. 116, 1328, 2018), the last good to 8%. The cores are frozen, so their polarisation is left out. The atoms described are any H, any hydroxyl's O, the nearest metal to any H on metal and, where electrons are trapped, the nearby metal or pair of metals whose spheres gain most s electrons in r²SCAN. Beside an H, those must also match the metals that hold the electrons in our DFT code. If that leaves no O or no metal, the most changed one is added, which is that within 4 Å whose 1s level the defect moves most, up or down. In, Ga and Zn count as bonded to O within 2.65, 2.35 and 2.5 Å, and to H within 2.45, 2.2 and 2.25, and H to O within 1.3.", "film's_making": "The film is modelled by 8 cubic, periodic and stoichiometric cells of 168 atoms, with no surface and no hydrogen of their own. A learned potential cooled each from a melt, at 10 K/ps from 1,900 to 700 K, in a swollen box that it then released, which left it less dense, with wider voids. r²SCAN relaxed the cells to zero pressure, though a cube keeps a shear stress of about 1 GPa, and aged them: it put a vacancy (neutral, and +2) or a proton at each O, or a hydride beside each metal atom, relaxed, undid that and relaxed again, and kept any form that was over 0.04 eV lower with no O–O or metal–metal bond. A wider search can still find lower ones. A sputtered or ALD film isn't made so, and its structure may differ.", "known_errors": "Against PySCF's r²SCAN with all electrons in 11 small molecules, the gradients at In, Ga and Zn were on average 10 to 12% too small with the usual potentials, and 2 to 4% with semicore ones, which free the next s and p shells. With either they were about 4% too small at O, and 3% too large at H. In four cells of amorphous InGaZnO₄, semicore potentials raised In's by 10%, Ga's by 9% and Zn's by 4%. No value here is corrected for that. In five defects' cells with the usual potentials, a cutoff of 600 eV or four k-points moved an element's in r²SCAN by under 1% on average. No larger cell was tried, and no second code has repeated a film.", "lab_check": "Against seven measured couplings of Zn, Ga and O in crystalline oxides and hydroxides, r²SCAN's median miss was 20%, which misses our bar of 15%, LAK's 20% and HSE06's 18%. r²SCAN's were 20 to 26% too small at three Ga, 43% at the one Zn, and up to 17% too large at three O. With semicore potentials, which we tried afterwards, its median miss was 18%. We found none at In or H, or in a film.", "series": "Quadrupole couplings: single H atoms in oxygen vacancies in amorphous InGaZnO₄ of low density (5.53 g/cm³)", "cell": {"name": "cell 6, site 164", "atoms_with_no_defect": "In24 Ga24 Zn24 O96", "side_Å": 13.27, "film's_density_g/cm³": 5.53}, "charge": "+1", "hydrogen_is": "H on metal", "metals_about_the_vacant_site_in_the_perfect_film": "InGaZn2", "atoms_within_4_Å_of_the_defect_or_described_below,_by_their_numbers_in_this_cell,_xyz_in_Å": "the vacant site: -0.33 -0.16 0.22; H 167: 0.00 0.00 0.00; Ga 43: 1.30 -1.07 0.15; Zn 69: -0.41 0.84 -1.50; In 7: -1.64 1.44 1.28; O 166: -0.50 -2.57 0.10; Zn 53: -2.15 -1.89 0.92; O 87: 2.62 0.19 0.57; O 108: -1.88 1.84 -0.73; O 93: 1.46 -1.83 -1.55; O 113: -2.34 -0.33 2.18; O 129: 0.17 2.35 1.58; O 143: -3.07 -1.23 -0.73; O 80: 0.89 1.89 -2.36; O 119: -1.22 -0.15 -2.96; In 17: 2.19 2.09 1.28; O 154: 1.95 -2.40 1.23; Ga 32: 0.13 -3.16 -1.54; Ga 34: -2.40 -1.48 -2.42", "nuclei": [{"nucleus": "²H of atom 167", "is": "an H on metal", "neighbours_(and_how_many_O_each_metal_has)": "Ga at 1.69 Å (4 O), Zn at 1.77 Å (3 O); nearest O at 2.62 and 2.69 Å", "C_Q_MHz": {"r²SCAN": 0.057, "LAK": 0.059, "HSE06": 0.059}, "η": {"r²SCAN": 0.53, "LAK": 0.52, "HSE06": 0.55}}, {"nucleus": "¹⁷O of atom 166", "is": "the most changed O within 4 Å", "neighbours_(and_how_many_O_each_metal_has)": "Ga at 1.85 Å (4 O), Zn at 1.96 Å (4 O), In at 2.18 Å (5 O), Ga at 2.34 Å (4 O)", "from_the_defect_Å": 2.41, "in_the_perfect_film": "Ga at 1.81 Å (4 O), Zn at 1.94 Å (5 O), In at 2.12 Å (5 O)", "moved_from_there_Å": 0.55, "in_the_perfect_film_in_r²SCAN": {"C_Q_MHz": 4.16, "η": 0.82}, "C_Q_MHz": {"r²SCAN": -3.35, "LAK": -3.21, "HSE06": -3.43}, "η": {"r²SCAN": 0.4, "LAK": 0.36, "HSE06": 0.44}}, {"nucleus": "⁷¹Ga of atom 43", "is": "the nearest metal to an H on metal", "neighbours": "O at 1.83, 1.87, 1.88 and 2.34 Å; H at 1.69 Å; nearest metal Ga at 2.93 Å", "from_the_defect_Å": 1.69, "in_the_perfect_film": "O at 1.83, 1.83, 1.85 and 1.90 Å; nearest metal Ga at 3.07 Å", "moved_from_there_Å": 0.14, "in_the_perfect_film_in_r²SCAN": {"C_Q_MHz": -17.5, "η": 0.98}, "C_Q_MHz": {"r²SCAN": 20.3, "LAK": 20.3, "HSE06": 21.1}, "η": {"r²SCAN": 0.51, "LAK": 0.53, "HSE06": 0.5}}], "other_atoms_within_4_Å": {"columns": "the atom (and its neighbours), its distance from the defect in Å, C_Q in MHz in the perfect film in r²SCAN, the same here in r²SCAN, LAK and HSE06, and η here in r²SCAN", "rows": ["Zn 69 (3 O and 1 H, was 4 O) 1.77 12.8 19.9 19.8 19.8 0.53", "In 7 (4 O, was 5 O) 2.33 130 -187 -185 -197 0.62", "Zn 53 (4 O, was 5 O) 2.61 -17.7 -8.5 -8.7 -8.8 0.19", "O 87 (In2Ga) 2.69 4.20 4.57 4.26 4.79 0.52", "O 108 (InGaZn) 2.71 5.26 5.84 5.34 6.07 0.72", "O 93 (Ga3) 2.81 5.13 4.77 4.45 4.97 0.15", "O 113 (In2Zn2) 2.82 1.47 2.25 2.05 2.37 0.68", "O 129 (In2Zn) 2.84 4.54 5.34 4.79 5.62 0.76", "O 143 (InGaZn) 3.09 5.13 5.05 4.57 5.30 0.45", "O 80 (GaZn2) 3.15 4.52 4.48 4.26 4.57 0.37", "O 119 (Ga2Zn) 3.20 4.66 4.94 4.59 5.14 0.62", "In 17 (4 O) 3.28 -188 186 181 197 0.99", "O 154 (In2Ga) 3.33 5.01 4.42 3.99 4.69 0.35", "Ga 32 (4 O) 3.50 7.5 12.4 12.4 13.0 0.57", "Ga 34 (4 O) 3.60 14.0 14.8 14.7 15.5 0.36"]}, "run_times": ["r²SCAN ground state, with core levels and field gradients, in VASP, 2 runs (168 atoms): 825 to 847 s each on 16 vCPUs (AMD EPYC, Intel Xeon).", "LAK ground state, with core levels and field gradients, in VASP (168 atoms): 981 s on 16 vCPUs (AMD EPYC).", "HSE06 ground state, with core levels and field gradients, in VASP (168 atoms): 3,416 s on 16 vCPUs (Intel Xeon)."]}